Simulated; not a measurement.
{"formula": "Rb2Te3", "space_group": "Pnma", "property": "point defect", "of": {"defect": "I on Te's site", "site": ["Te", "4c", 0.2413, 0.25, 0.7822]}, "method": {"name": "r²SCAN+rVV10 supercell at one k-point, searched from several starting structures in PBEsol, corrected for its size, and set against HSE06's band edges", "program": "VASP 6.6.1, with our DFT code for the band edges and the permittivity, and pydefect 0.10.1 for the correction"}, "notes": ["Charges from +1 to −1 were calculated, in a supercell of 60 atoms whose images lie 10.6 Å apart. There, at one mean-value k-point, away from Γ, VASP relaxed 14 defect structures with PBEsol, and then, with r²SCAN+rVV10, the best at each charge that the defect held. A relaxation stops, often at its first step in the second functional, once it is predicted to gain under 4 meV more in the first or 8 meV in the second, and that gain is counted. One that runs out of steps may have up to 50 meV left. The size correction (after Kumagai and Oba) uses a static permittivity of 5.3 to 17.6 by axis. Of three sites it is on the one that is lowest at a charge of +1, by 0.00 and 0.90 eV in PBEsol. Its other charges were started only there, and on another site its levels may differ.", "I₂ is taken as no richer than at 1000 K and 1 bar, and all else is at 0 K.", "Only the nearest neighbours are listed, so longer bonds may be left out.", "The remaining notes are on the crystal's structure and ground state.", "Without spin–orbit coupling, a narrow gap in r²SCAN+rVV10 of a compound of Sb, Te, Hg or Tl can be too wide as well as too narrow."], "caution": "Some of these results are doubtful; see the notes after them.", "structure": {"cell": {"a": 16.203, "b": 10.618, "c": 4.646}, "sites": [["Rb", "8d", 0.1234, 0.0314, 0.2188], ["Te", "4c", 0.0139, 0.25, 0.7024], ["Te", "4c", 0.2413, 0.25, 0.7822], ["Te", "4c", 0.376, 0.25, 0.1744]], "relaxed_in": "r²SCAN+rVV10", "starting_structure": "a measured one from the Crystallography Open Database"}, "values": {"host_band_gap_eV": 1.39, "stable_charges": null, "transition_levels": [{"charges": "+1/0", "above_valence_band_eV": null, "below_conduction_band_eV": null}, {"charges": "0/-1", "above_valence_band_eV": null, "below_conduction_band_eV": null}], "formation_energy_with_fermi_level_at_valence_band_top_eV": {"+1": 0.22, "0": null, "-1": 1.68}, "formation_energy_with_fermi_level_in_mid_gap_eV": null, "growth_for_these_energies": {"favours_the_defect": "most", "chemical_potentials_from_elements_at_0_K_eV": {"I": -1.34, "Te": -0.07}, "in_equilibrium_with": ["solid Rb₂Te₅ from the Materials Project", "solid RbI from the Materials Project"]}}, "ground_state": {"method": "r²SCAN+rVV10", "program": "our DFT code", "energy_above_hull_meV_per_atom": 0, "magnetic_order": "none"}, "notes_on_the_results": {"notes": ["Aligned by the mean electrostatic potential, HSE06's valence-band top lies 0.29 eV below r²SCAN+rVV10's, and its conduction-band bottom 0.18 eV above r²SCAN+rVV10's, whose gap is 0.92 eV with the supercell's settings. These values leave out spin–orbit coupling, which hardly changes the ground state's gap. Unless it is said below, a deep level stays put while those edges move, so its depth changes by that edge's shift.", "The level (0/−1) isn't settled: at a charge of 0, its hole might trap itself in so polar a crystal, and no distortion that would trap it was calculated. Whatever that state's energy, the charges +1 and −1 cross 0.73 eV above the valence-band top and 0.66 eV below the conduction-band bottom, so the acceptor level is at least that deep. The charge of +1 may not be stable at all, since the state at a charge of 0 may lie lower.", "At a charge of +1, it has 3 Te at 3.37 to 3.88 Å and 6 Rb at 3.64 to 3.94 Å, where Te had 3 Te at 2.84 to 3.70 Å and 6 Rb at 3.63 to 3.99 Å. At a charge of −1, it has 3 Te at 3.53 to 4.19 Å and 6 Rb at 3.58 to 3.84 Å, where Te had 3 Te at 2.84 to 3.70 Å and 6 Rb at 3.63 to 3.99 Å, and one Te atom has moved 1.4 Å away from the defect's site.", "Not every starting structure settled in the search for a distortion that traps an electron at a charge of +1, so a lower state at a charge of 0 may have been missed.", "These further numbers aren't settled. A state at a charge of 0 isn't counted, since a carrier might trap itself more deeply. If it is counted, then by r²SCAN+rVV10's own states, at +1, 0 and −1, (+1/0) lies 0.66 eV above the valence-band top, and (0/−1) lies 0.59 eV below the conduction-band bottom. The formation energy in mid-gap is then 0.88 eV, under the conditions of growth that favour the defect most. At a charge of 0 the search for a trapped electron found one that is bound by 0.75 eV, but its level reached the gap's other edge, where this method can't follow it. The distortion that traps the electron costs 0.39 eV, so that its light would peak at 0.24 eV.", "There is only a bound on the energy at a charge of 0, so the levels on either side aren't settled, and nor is the energy in mid-gap.", "These numbers aren't settled, and are only for information. The charges that came out stable are +1 and −1. With the Fermi level at the valence-band top, the formation energy came out at 1.52 eV or less at a charge of 0. A bound isn't a run's energy, but that of the next charge with a weakly bound carrier added. Counted from the valence-band top, the runs put the level (+1/−1) at 0.73 eV. In mid-gap the formation energy came out at 0.91 eV."], "on_the_method": {"known_error": "Twenty donors' levels were 0.15 eV from measured ones on average, but the seven deeper than 0.1 eV were 0.4 off and the worst 1.4; formation energies were 0.5 eV off for Schottky and Frenkel pairs, nearly all in halides, and a like calculation of neutral oxygen vacancies was 0.8 eV off."}}, "run_times": {"this_property": ["Our DFT code, r²SCAN single point, 2 runs (20 atoms): 14 s (16 k-points) and 23 s (48 k-points) on 4 vCPUs.", "Our DFT code, r²SCAN single point with band energies, 4 runs (20 atoms, 36 k-points): from 42 s (bands at 4 k-points) to 93 s (bands at 19 k-points) on 4 vCPUs, summing to 5.1 min.", "Our DFT code, HSE06 single point with band energies (20 atoms, 10 k-points, bands at 4 k-points): 2.5 min on 32 vCPUs (Intel Xeon).", "Our DFT code, r²SCAN single point with band energies (20 atoms, 30 k-points, bands at 4 k-points): 60 s on 4 vCPUs (Intel Xeon).", "Our DFT code, r²SCAN DFPT Γ-point phonons, permittivity and Born charges with their ground state (20 atoms, 36 k-points, 108-point k-mesh for the density and further k-points of its own for the field's response): 11 min on 16 vCPUs (Intel Xeon).", "pydefect, finite-size charge corrections, 26 runs: 2 to 7 s each on 4 vCPUs (AMD EPYC), summing to 81 s.", "Its runs, timed or not, include those on the perfect crystal, and any on an element, but not those behind its hull of competing phases."]}}